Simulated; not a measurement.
{"formula": "C17H10AgF5N4O2", "space_group": "P-1", "property": "point defect", "of": {"defect": "C vacancy", "site": ["C", "2i", 0.1164, 0.5436, 0.4143]}, "method": {"name": "r²SCAN+rVV10 supercell at one k-point, searched from several starting structures in PBEsol, corrected for its size, and set against HSE06's band edges", "program": "VASP 6.6.1, with our DFT code for the band edges and the permittivity, and pydefect 0.10.1 for the correction"}, "notes": ["The remaining notes are on the crystal's structure and ground state.", "r²SCAN+rVV10 puts Cu's and Ag's filled d levels too high, so such a compound's gap is typically 0.6 to 1.1 eV too narrow, and can close."], "caution": "Some of these results are doubtful; see the notes after them.", "values": {"host_band_gap_eV": 2.82, "stable_charges": [0], "transition_levels": [], "formation_energy_with_fermi_level_at_valence_band_top_eV": {"0": 0.79, "-1": 3.99}, "formation_energy_with_fermi_level_in_mid_gap_eV": 0.79, "growth_for_these_energies": {"chemical_potentials_from_elements_at_0_K_eV": {"C": 0.0}, "in_equilibrium_with": ["the phases into which the crystal would decompose, in its place", "elemental C"]}}, "structure": {"cell": {"a": 5.419, "b": 10.325, "c": 14.999, "alpha": 73.44, "beta": 87.53, "gamma": 83.77}, "sites": [["Ag", "2i", 0.1696, 0.0417, 0.3881], ["C", "2i", 0.0252, 0.3615, 0.0094], ["C", "2i", 0.0862, 0.3774, 0.5635], ["C", "2i", 0.1164, 0.5436, 0.4143], ["C", "2i", 0.1485, 0.586, 0.9347], ["C", "2i", 0.1706, 0.446, 0.9452], ["C", "2i", 0.1985, 0.6913, 0.6297], ["C", "2i", 0.2061, 0.4204, 0.4769], ["C", "2i", 0.2249, 0.811, 0.8236], ["C", "2i", 0.2452, 0.7846, 0.1863], ["C", "2i", 0.2658, 0.8386, 0.2726], ["C", "2i", 0.3011, 0.6755, 0.8659], ["C", "2i", 0.3329, 0.884, 0.0961], ["C", "2i", 0.3813, 0.8855, 0.7575], ["C", "2i", 0.4024, 0.6062, 0.6146], ["C", "2i", 0.4236, 0.3395, 0.4525], ["C", "2i", 0.4633, 0.3718, 0.1621], ["C", "2i", 0.4715, 0.2004, 0.498], ["O", "2i", 0.08, 0.9152, 0.2852], ["O", "2i", 0.4632, 0.8029, 0.3149], ["N", "2i", 0.1585, 0.8212, 0.5805], ["N", "2i", 0.3246, 0.8751, 0.516], ["N", "2i", 0.3231, 0.298, 0.2274], ["N", "2i", 0.4028, 0.1686, 0.2685], ["H", "2i", 0.044, 0.2542, 0.0147], ["H", "2i", 0.0468, 0.8599, 0.8379], ["H", "2i", 0.0566, 0.6565, 0.6818], ["H", "2i", 0.157, 0.2856, 0.6151], ["H", "2i", 0.2029, 0.5757, 0.3463], ["H", "2i", 0.298, 0.4028, 0.9012], ["H", "2i", 0.3311, 0.9921, 0.7233], ["H", "2i", 0.3444, 0.1475, 0.5498], ["H", "2i", 0.3818, 0.4746, 0.1303], ["H", "2i", 0.4188, 0.4997, 0.6534], ["F", "2i", 0.0109, 0.7606, 0.173], ["F", "2i", 0.1768, 0.9978, 0.0734], ["F", "2i", 0.3426, 0.8285, 0.0251], ["F", "2i", 0.3918, 0.665, 0.1962], ["F", "2i", 0.4409, 0.0831, 0.8937]], "relaxed_in": "r²SCAN+rVV10", "starting_structure": "a measured one from the Crystallography Open Database"}, "ground_state": {"method": "r²SCAN+rVV10", "program": "our DFT code", "energy_above_hull_meV_per_atom": 345, "magnetic_order": "none"}, "notes_on_the_results": {"notes": ["Charges from +2 to −2 were calculated, in a supercell of 156 atoms whose images lie 10.8 Å apart. There, at one mean-value k-point, away from Γ, VASP relaxed nine defect structures with PBEsol, and then, with r²SCAN+rVV10, the best at each charge that the defect held. A relaxation stops, often at its first step in the second functional, once it is predicted to gain under 4 meV more in the first or 8 meV in the second, and that gain is counted. One that runs out of steps may have up to 50 meV left. The size correction (after Kumagai and Oba) uses a static permittivity of 3.1 to 4.7 by axis. Of three sites it is on the one that is lowest at a charge of 0, by 0.74 and 2.20 eV in PBEsol. Its other charges were started only there, and on another site its levels may differ. Of the 17 sites that C has, only three were calculated.", "Aligned by the mean electrostatic potential, HSE06's valence-band top lies 0.79 eV below r²SCAN+rVV10's, and its conduction-band bottom 0.37 eV above r²SCAN+rVV10's, whose gap is 1.66 eV with the supercell's settings. Unless it is said below, a deep level stays put while those edges move, so its depth changes by that edge's shift.", "The defect is neutral at every Fermi level, with no level in the gap. No negative state was found to be stable in the gap (though the crossing (0/−1) lies only 0.38 eV inside the conduction band).", "At a charge of 0, one H atom nearby moves 1.9 Å, into the empty site, and then has 1 C at 1.10 Å, while one other H atom moves 1.6 Å towards the site, and 3 atoms have between them formed 1 C–H bond of 1.10 Å and 1 C–C bond of 1.52 Å.", "By these energies the crystal can't form from F₂, H₂, N₂ and O₂ at 1000 K and 1 bar (−1.09 eV for F, −0.71 eV for H, −1.03 eV for N and −1.10 eV for O), so, of the growths that its competing phases allow, the one that needs the least of those gases is taken, whether or not it is the best. These energies put the crystal 342 meV per atom above its competing phases of other formulas, so it is taken as level with them, which narrows the chemical potentials' range or fixes them.", "No growth is in equilibrium with so unstable a crystal. Its own atoms' chemical potentials are on average 0.34 eV higher than those that are used, and one element's may be many times that, which would shift the formation energies, but not the levels.", "At a charge of −1, where it isn't stable, the last carriers may be the band's own, which only so small a cell holds near the defect. Only the nearest neighbours are listed, so longer bonds may be left out. HSE06 often makes so wide a gap too narrow, by a few tenths of an eV or, in the widest, by over 2 eV, so levels may lie further from one edge or both than is given, and one just inside the true gap may be missed. The edges' error also passes into the formation energies of charged states, and of those with a shallow or localised carrier.", "The remaining notes are on the crystal's structure and ground state.", "Its volume ends 7% smaller than in the measured structure from which it began. The calculation leaves out thermal and zero-point expansion."], "on_the_method": {"known_error": "This sort of defect wasn't checked systematically, but donors' levels deeper than 0.1 eV were 0.4 eV from measured ones on average, and anion vacancies' 0.6 eV; formation energies were 0.5 eV off for Schottky and Frenkel pairs, nearly all in halides, and a like calculation of neutral oxygen vacancies was 0.8 eV off."}}, "run_times": {"this_property": ["Our DFT code, r²SCAN single point, 2 runs (78 atoms): 12 s (18 k-points) and 31 s (60 k-points) on 16 vCPUs (AMD EPYC).", "Our DFT code, r²SCAN single point with band energies, 3 runs (78 atoms): from 19 s (30 k-points, bands at 4 k-points) to 37 s (18 k-points, bands at 57 k-points) on 16 vCPUs, summing to 84 s.", "Our DFT code, HSE06 single point (78 atoms, 8 k-points): 3.4 min on 32 vCPUs (Intel Xeon).", "Our DFT code, r²SCAN DFPT Γ-point phonons, permittivity and Born charges with their ground state (78 atoms, 24 k-points, further k-points of its own for the field's response): 9.3 min on 16 vCPUs (AMD EPYC).", "pydefect, finite-size charge corrections, 7 runs: 2 to 4 s each on 4 vCPUs, summing to 18 s.", "Its runs, timed or not, include those on the perfect crystal, and any on an element, but not those behind its hull of competing phases."]}}